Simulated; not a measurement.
{"formula": "Sr2CuZn2P3", "space_group": "P6_3/mmc", "property": "band gap", "method": {"name": "HSE06, without phonons or spin–orbit coupling, but for the values that name the coupling", "program": "dft", "known_error": "In our tests on 80 compounds of Cu or Ag, HSE06 missed the measured gap by 0.35 eV on average, and was usually too narrow."}, "structure": {"cell": {"a": 4.092, "c": 22.682}, "sites": [["Sr", "4e", 0, 0, 0.1564], ["Cu", "2c", "1/3", "2/3", 0.25], ["Zn", "4f", "1/3", "2/3", 0.5405], ["P", "2d", "1/3", "2/3", 0.75], ["P", "4f", "1/3", "2/3", 0.0701]], "relaxed_in": "r²SCAN", "starting_structure": "a calculated one, made by putting other elements into a structure from the Materials Project or the Crystallography Open Database and relaxing it with the learned potential PET-OMat"}, "values": {"band_gap_eV": 0.81, "gap_type": "indirect", "valence_top_at": "Γ", "conduction_bottom_at": "M", "least_direct_gap_eV": 1.07, "least_direct_gap_at": "Γ", "band_gap_with_spin_orbit_eV": 0.8}, "ground_state": {"method": "r²SCAN", "program": "dft", "energy_above_hull_meV_per_atom": 0, "band_gap_eV": 0.36, "magnetic_order": "none"}, "notes_on_the_results": {"notes": ["The gap with spin–orbit coupling is HSE06's, less the 0.01 eV that the coupling takes from the gap in r²SCAN on this structure."]}, "run_times": {"this_property": ["HSE06 single point with band energies (16 atoms, 98 k-points, bands at 4 k-points): 64 s on 16 vCPUs (AMD EPYC).", "r²SCAN+SOC single point with band energies (16 atoms, 98 k-points, with a search for the band edges over many further k-points): 18 s on 16 vCPUs (AMD EPYC).", "Together these used 22 vCPU-minutes.", "Of these, the runs added for a study of the band edges with spin–orbit coupling (methods run: r²SCAN+SOC) used 4.8 vCPU-minutes.", "A calculation may also rest on runs that weren't added for it."]}}